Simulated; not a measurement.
{"formula": "Ca3Cu4Si4", "space_group": "Immm", "property": "plasma frequency and Fermi velocity", "method": {"name": "r²SCAN", "program": "The DFT code and BoltzTraP2 26.3.1", "known_error": "In our tests on 28 metals, its plasma frequencies missed the measured ones by 13% in the median and were mostly too high, most of all in the magnets Fe and FeSn, at 1.7 and 2.6 times the measured."}, "notes": ["BoltzTraP2 interpolated the bands from 1235 irreducible k-points. The sums over the Fermi surface are at 300 K, without spin–orbit coupling. The plasma frequency is Drude's, unscreened. All electrons are taken to have one mean free path λ, which isn't calculated. Correlations that make electrons heavier are left out."], "structure": {"cell": {"a": 4.094, "b": 4.136, "c": 23.497}, "sites": [["Ca", "2a", 0, 0, 0], ["Ca", "4j", 0.5, 0, 0.1498], ["Cu", "4i", 0, 0, 0.2495], ["Cu", "4j", 0.5, 0, 0.4021], ["Si", "4i", 0, 0, 0.45], ["Si", "4j", 0.5, 0, 0.3026]], "relaxed_in": "r²SCAN", "starting_structure": "a calculated one from the Alexandria database"}, "values": {"plasma_frequency_eV": 4.46, "rms_fermi_velocity_1e5_m_per_s": 6.04, "resistivity_times_mean_free_path_1e-16_ohm_m2": 15.4, "lowest_plasma_frequency_eV": 3.73, "highest_plasma_frequency_eV": 5.0, "resistivity_times_mean_free_path_along_best_axis_1e-16_ohm_m2": 12.6, "resistivity_times_mean_free_path_along_worst_axis_1e-16_ohm_m2": 23.8}, "ground_state": {"method": "r²SCAN", "program": "dft", "energy_above_hull_meV_per_atom": 6, "magnetic_order": "none"}, "notes_on_the_results": {"notes": ["The plasma frequency is 5.00 eV along a, 4.56 along b and 3.73 along c, with a root mean square of 4.46. On their own k-mesh, these sums have 0.38 states per eV and atom at the Fermi level.", "The resistivity times λ is 12.6 × 10⁻¹⁶ Ω m² along a, 13.6 along b and 23.8 along c, with a harmonic mean of 15.4."]}, "run_times": {"this_property": ["r²SCAN single point with band energies, 8 runs (11 atoms, 240 k-points): from 11 s (bands at 86 k-points) to 42 s (bands at 507 k-points) on 16 vCPUs (AMD EPYC), summing to 3.2 min.", "BoltzTraP2, band interpolation and Boltzmann transport, 4 runs (11 atoms): from 4 s (8 bands, 86 irreducible k-points) to 14 s (8 bands, 1,235 irreducible k-points) on 4 vCPUs (AMD EPYC), summing to 30 s.", "Together these used 54 vCPU-minutes."]}}